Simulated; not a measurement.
{"formula": "K3Ba2PaS6", "space_group": "C2/m", "property": "refractive index and optical absorption", "method": {"name": "r²SCAN+rVV10 by independent particles, moved to HSE06's gap, without excitons, local fields, phonons or spin–orbit coupling", "program": "dft", "known_error": "In our tests on 54 crystals with direct gaps over 1.2 eV, it missed the refractive index measured below the gap by 3% on average, while Abbe numbers were about a quarter too high, and absorption near the edge was often only half the measured."}, "notes": ["If p, d or f levels of Pa form a band edge, spin–orbit coupling mixes them, which can brighten a weak or forbidden transition, though not one that parity forbids. r²SCAN+rVV10 misplaces the f levels of Pa, so the transitions from or to them are unreliable.", "The onsets share the error of HSE06's gap. In our three tests on gaps that end in an empty f level, HSE06 without spin–orbit coupling lay 0 to 1.1 eV above the measured optical gap.", "Coordinates of k are in the reciprocal axes of the conventional cell.", "The remaining notes are on the crystal's structure and ground state.", "Few compounds of Pa have been made, so a missing competing phase is likelier than usual.", "The gap in r²SCAN+rVV10 is typically 20 to 30% too narrow, by our tests.", "With spin–orbit coupling a gap in r²SCAN+rVV10 is usually too narrow, so it needn't be nearer the real one than the gap without."], "caution": "Some of these results are doubtful; see the notes after them.", "values": {"refractive_index_at_long_wavelengths": 2.05, "electronic_permittivity": 4.22, "refractive_index_at_589_nm": 2.15, "refractive_index_at_589_nm_by_polarisation": {"perpendicular to the ab plane": 2.09, "along b": 2.17, "along a": 2.17}, "birefringence_at_long_wavelengths": 0.069, "birefringence_at_589_nm": 0.083, "abbe_number": 15, "onset_of_direct_absorption_at_1_per_μm_eV": 3.63, "onset_above_band_gap_eV": 0.29, "onset_of_direct_absorption_at_10_per_μm_eV": 3.68, "direct_absorption_at_589_nm_per_μm": 0, "efficiency_of_an_ideal_solar_cell_0.5_μm_thick_by_direct_absorption_percent": 1.0}, "structure": {"cell": {"a": 7.627, "b": 13.18, "c": 7.63, "beta": 109.78}, "sites": [["K", "2a", 0, 0, 0], ["K", "4g", 0, 0.3304, 0], ["Ba", "4h", 0, 0.1663, 0.5], ["Pa", "2d", 0, 0.5, 0.5], ["S", "4i", 0.2839, 0, 0.7114], ["S", "8j", 0.2166, 0.3551, 0.7148]], "relaxed_in": "r²SCAN+rVV10", "starting_structure": "a calculated one from the Alexandria database"}, "ground_state": {"method": "r²SCAN+rVV10", "program": "dft", "energy_above_hull_meV_per_atom": 0, "magnetic_order": "none"}, "notes_on_the_results": {"notes": ["Every transition is moved up by 1.05 eV, which makes the least direct gap 3.34 eV, as in HSE06. That is also its band gap.", "The transition across r²SCAN+rVV10's least direct gap, at the zone-boundary point k = (0, 1, 0.5), is forbidden or nearly so: its Kane energy 2|p|²/m is under 0.01 eV. The first transition at that point whose mean Kane energy is 1 eV or more lies 2.13 eV higher.", "The polarisations' onsets lie close together: their spread, from where one reaches 1 per μm to where all do, is 0.02 eV.", "Up to 10 eV, the mean ε₂, smoothed by 0.1 eV, has peaks of 3.5 at 4.1 eV, 6.1 at 6.0 eV and 5.7 at 9.1 eV.", "Spin–orbit coupling, which is left out, narrows the least direct gap by 0.09 eV, and may move the onsets by as much."]}, "run_times": {"this_property": ["HSE06 single point with band energies (12 atoms, 3×3×3 k-mesh, bands at 6 k-points): 1.7 min on 16 vCPUs (Intel Xeon).", "r²SCAN+rVV10 single point with independent-particle optics (12 atoms, 60 k-points, 134 bands, k·p interpolation between the k-points): 89 s on 4 vCPUs (Intel Xeon).", "r²SCAN+rVV10 single point with independent-particle optics (12 atoms, 60 k-points, 1 k-point for the optics, 45 empty bands): 51 s on 4 vCPUs (Intel Xeon).", "Together these used 37 vCPU-minutes."]}}